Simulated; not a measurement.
{"formula": "BiCuMo2O8", "space_group": "P1", "property": "infrared spectrum", "method": {"name": "r²SCAN, from the harmonic vibrations at Γ and the Born charges", "program": "dft", "known_error": "In our tests of r²SCAN on 200 measured infrared and Raman lines of 41 crystals, half of the frequencies were within 1.6% and nine in ten within 7%, soft ones worst, but no intensity was compared with a measurement."}, "notes": ["By symmetry, the optical modes are 33A, seen in both Raman and infrared spectra.", "Only a few kinds of bond are examined in naming a mode's motion, so it may also stretch others.", "The lines are at their harmonic, transverse frequencies. Stability away from Γ wasn't calculated. Intensities are areas, averaged over directions and for a mole of the formula as it's written. A relative one has the largest as 100. Only the main shares of the kinetic energy are given.", "r²SCAN can greatly overstate the polar distortion of a salt of Pb or Bi, and the frequencies and the static permittivity may then be well off.", "The values leave out spin–orbit coupling.", "The remaining notes are on the crystal's structure and ground state.", "r²SCAN binds monovalent Cu in oxides too weakly against divalent Cu and the metal, by about 0.1 eV for each Cu atom in our test against measurement. So it makes Cu₂O unstable against CuO and Cu, though the real one is stable.", "r²SCAN puts Cu's and Ag's filled d levels too high, so such a compound's gap is typically 0.8 to 1.5 eV too narrow, and can close."], "values": {"infrared_active_lines": 33, "strongest_line_cm-1": 718, "its_intensity_km_per_mol": 4327, "total_intensity_km_per_mol": 16644, "highest_polar_longitudinal_frequency_cm-1": 870, "lines": [{"frequency_cm-1": 34, "symmetry": "A", "relative_intensity": 2, "raman_active": true, "kinetic_energy": "Cu 86%"}, {"frequency_cm-1": 70, "symmetry": "A", "relative_intensity": 9, "raman_active": true, "kinetic_energy": "Bi 53%, O 27%, Mo 18%"}, {"frequency_cm-1": 73, "symmetry": "A", "relative_intensity": 15, "raman_active": true, "kinetic_energy": "Bi 59%, Cu 16%"}, {"frequency_cm-1": 91, "symmetry": "A", "relative_intensity": 8, "raman_active": true, "kinetic_energy": "Cu 56%, Bi 30%"}, {"frequency_cm-1": 102, "symmetry": "A", "relative_intensity": 13, "raman_active": true, "kinetic_energy": "Bi 34%, O 24%, Mo 21%"}, {"frequency_cm-1": 126, "symmetry": "A", "relative_intensity": 0, "raman_active": true, "kinetic_energy": "O 80%, Mo 19%"}, {"frequency_cm-1": 140, "symmetry": "A", "relative_intensity": 0, "raman_active": true, "kinetic_energy": "Mo 70%, O 28%"}, {"frequency_cm-1": 156, "symmetry": "A", "relative_intensity": 0, "raman_active": true, "kinetic_energy": "O 70%, Mo 29%"}, {"frequency_cm-1": 170, "symmetry": "A", "relative_intensity": 11, "raman_active": true, "kinetic_energy": "O 89%"}, {"frequency_cm-1": 188, "symmetry": "A", "relative_intensity": 7, "raman_active": true, "kinetic_energy": "O 56%, Cu 34%"}, {"frequency_cm-1": 209, "symmetry": "A", "relative_intensity": 6, "raman_active": true, "kinetic_energy": "O 98%"}, {"frequency_cm-1": 215, "symmetry": "A", "relative_intensity": 0, "raman_active": true, "kinetic_energy": "O 71%, Mo 29%"}, {"frequency_cm-1": 237, "symmetry": "A", "relative_intensity": 13, "raman_active": true, "kinetic_energy": "O 92%"}, {"frequency_cm-1": 250, "symmetry": "A", "relative_intensity": 0, "raman_active": true, "kinetic_energy": "O 99%"}, {"frequency_cm-1": 265, "symmetry": "A", "relative_intensity": 0, "raman_active": true, "kinetic_energy": "Mo 56%, O 43%"}, {"frequency_cm-1": 289, "symmetry": "A", "relative_intensity": 12, "raman_active": true, "kinetic_energy": "O 72%, Mo 21%"}, {"frequency_cm-1": 303, "symmetry": "A", "relative_intensity": 11, "raman_active": true, "kinetic_energy": "O 79%, Mo 18%"}, {"frequency_cm-1": 308, "symmetry": "A", "relative_intensity": 3, "raman_active": true, "kinetic_energy": "O 89%"}, {"frequency_cm-1": 334, "symmetry": "A", "relative_intensity": 24, "raman_active": true, "kinetic_energy": "O 75%, Mo 23%"}, {"frequency_cm-1": 347, "symmetry": "A", "relative_intensity": 0, "raman_active": true, "kinetic_energy": "O 76%, Mo 24%"}, {"frequency_cm-1": 369, "symmetry": "A", "relative_intensity": 3, "raman_active": true, "kinetic_energy": "O 90%"}, {"frequency_cm-1": 374, "symmetry": "A", "relative_intensity": 3, "raman_active": true, "kinetic_energy": "O 87%"}, {"frequency_cm-1": 417, "symmetry": "A", "relative_intensity": 20, "raman_active": true, "kinetic_energy": "O 60%, Cu 29%"}, {"frequency_cm-1": 451, "symmetry": "A", "relative_intensity": 0, "raman_active": true, "kinetic_energy": "O 93%"}, {"frequency_cm-1": 530, "symmetry": "A", "relative_intensity": 1, "raman_active": true, "kinetic_energy": "O 99%", "motion": "stretches Mo–O"}, {"frequency_cm-1": 548, "symmetry": "A", "relative_intensity": 55, "raman_active": true, "kinetic_energy": "O 85%", "motion": "stretches Mo–O"}, {"frequency_cm-1": 635, "symmetry": "A", "relative_intensity": 0, "raman_active": true, "kinetic_energy": "O 96%", "motion": "stretches Mo–O"}, {"frequency_cm-1": 718, "symmetry": "A", "relative_intensity": 100, "raman_active": true, "kinetic_energy": "O 78%, Mo 21%", "motion": "stretches Mo–O"}, {"frequency_cm-1": 729, "symmetry": "A", "relative_intensity": 54, "raman_active": true, "kinetic_energy": "O 86%", "motion": "stretches Mo–O"}, {"frequency_cm-1": 764, "symmetry": "A", "relative_intensity": 2, "raman_active": true, "kinetic_energy": "O 82%, Mo 18%", "motion": "stretches Mo–O"}, {"frequency_cm-1": 772, "symmetry": "A", "relative_intensity": 0, "raman_active": true, "kinetic_energy": "O 92%", "motion": "stretches Mo–O"}, {"frequency_cm-1": 811, "symmetry": "A", "relative_intensity": 8, "raman_active": true, "kinetic_energy": "O 96%", "motion": "stretches Mo–O"}, {"frequency_cm-1": 856, "symmetry": "A", "relative_intensity": 1, "raman_active": true, "kinetic_energy": "O 93%", "motion": "stretches Mo–O"}]}, "structure": {"cell": {"a": 4.985, "b": 6.056, "c": 6.143, "alpha": 110.06, "beta": 92.56, "gamma": 112.6}, "sites": [["Bi", "1a", 0, 0, 0], ["Cu", "1a", 0.4731, 0.9831, 0.4766], ["Mo", "1a", 0.2372, 0.4673, 0.6696], ["Mo", "1a", 0.7626, 0.5329, 0.3332], ["O", "1a", -0.0066, 0.2525, 0.7798], ["O", "1a", 0.0201, 0.753, 0.2311], ["O", "1a", 0.0374, 0.6939, 0.6668], ["O", "1a", 0.4496, 0.2918, 0.5222], ["O", "1a", 0.4982, 0.7246, 0.9261], ["O", "1a", 0.5091, 0.2792, 0.0737], ["O", "1a", 0.5495, 0.7091, 0.4764], ["O", "1a", 0.961, 0.3069, 0.3402]], "relaxed_in": "r²SCAN", "starting_structure": "a calculated one from the Alexandria database"}, "ground_state": {"method": "r²SCAN", "program": "dft", "energy_above_hull_meV_per_atom": 14, "magnetic_order": "none"}, "notes_on_the_results": {"notes": ["The Born charges, as means over directions and each element's atoms, are 5.99 for Bi, 0.63 for Cu, 6.25 for Mo and −2.39 for O. A line's dipole needn't follow from the mean Born charges, since their principal values run from 4.16 to 7.81 for Bi, from −0.31 to 1.35 for Cu and from −6.00 to −0.69 for O."]}, "run_times": {"this_property": ["r²SCAN DFPT Γ-point phonons, permittivity and Born charges with their ground state (12 atoms, 160 k-points, further k-points of its own for the field's response): 81 s on 16 vCPUs (AMD EPYC).", "r²SCAN DFPT Γ-point phonons with their ground state (12 atoms, 560 k-points): 4.4 min on 16 vCPUs (AMD EPYC).", "Together these used 91 vCPU-minutes."]}}